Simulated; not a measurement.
{"formula": "SrMg2N2", "space_group": "P-3m1", "property": "point defect", "of": {"defect": "O on N's site"}, "method": {"name": "r²SCAN supercell at one k-point, searched from several starting structures in PBEsol, relaxed in VASP, given its energies by single points in our DFT code, corrected for its size, and set against HSE06's band edges", "program": "VASP 6.6.1 for the supercells' structures, with our DFT code for their energies, our DFT code for the band edges and the permittivity, and pydefect 0.10.1 for the correction", "known_error": "Twenty donors' levels were 0.15 eV from measured ones on average, but the seven deeper than 0.1 eV were 0.4 off and the worst 1.4; formation energies were 0.5 eV off for Schottky and Frenkel pairs, nearly all in halides, and a like calculation of neutral oxygen vacancies was 0.8 eV off. All those tests but the oxygen vacancies' had VASP's energies for the supercells, and not our DFT code's. The cells weren't relaxed again in our DFT code, which would usually change the energies only slightly."}, "notes": ["Charges from +1 to −1 were calculated, in a supercell of 60 atoms whose images lie 9.6 Å apart. There, at one mean-value k-point, away from Γ, VASP relaxed nine defect structures with PBEsol, and then, with r²SCAN, the best at each charge that the defect held. A relaxation stops, often at its first step in the second functional, once it is predicted to gain under 4 meV more in the first or 8 meV in the second, and that gain is counted. One that runs out of steps may have up to 50 meV left. The size correction (after Kumagai and Oba) uses a static permittivity of 14.4 to 19.1 by axis.", "Aligned by the mean electrostatic potential, HSE06's valence-band top lies 0.55 eV below r²SCAN's, and its conduction-band bottom 0.06 eV below r²SCAN's, whose gap is 2.41 eV with the supercell's settings. Unless it is said below, a deep level stays put while those edges move, so its depth changes by that edge's shift.", "The remaining notes are on the crystal's structure and ground state.", "The gap in r²SCAN is typically 20 to 30% too narrow, by our tests."], "caution": "Some of these results are doubtful; see the notes after them.", "structure": {"cell": {"a": 3.612, "c": 6.346}, "sites": [["Sr", "1a", 0, 0, 0], ["Mg", "2d", "1/3", "2/3", 0.3694], ["N", "2d", "1/3", "2/3", 0.7195]], "relaxed_in": "r²SCAN", "starting_structure": "a calculated one from the Materials Project"}, "values": {"host_band_gap_eV": 2.91, "stable_charges": [1, 0], "transition_levels": [{"charges": "+1/0", "above_valence_band_eV": 2.9, "below_conduction_band_eV": 0.01, "kind": "shallow donor"}], "formation_energy_with_fermi_level_at_valence_band_top_eV": {"+1": -0.92, "0": 1.98}, "formation_energy_with_fermi_level_in_mid_gap_eV": 0.54, "growth_for_these_energies": {"favours_the_defect": "most", "chemical_potentials_from_elements_at_0_K_eV": {"O": -5.71, "N": -1.58}, "in_equilibrium_with": ["solid Mg₃N₂ from the Materials Project", "solid Sr₂N from the Materials Project", "solid SrO from the Materials Project"]}}, "ground_state": {"method": "r²SCAN", "program": "our DFT code", "energy_above_hull_meV_per_atom": 0, "magnetic_order": "none"}, "notes_on_the_results": {"notes": ["The formation energies and levels are from single points in our DFT code with r²SCAN, at the same k-point, on the structures that VASP relaxed: the perfect cell's and the defect's at charges of +1 and −1. The elements' energies are our DFT code's too, as the chemical potentials are. The structures, the spins, the orbitals that decide which states count and the band masses are VASP's. So are r²SCAN's own gap and band edges above.", "The level (+1/0) is shallow: no deeper state of its electron was found by a search that began in PBEsol, and a hydrogen-like model with a calculated band mass of 0.24 free-electron masses binds it by roughly 0.013 eV.", "At a charge of +1, it has 4 Mg at 2.17 Å and 3 Sr at 2.89 Å, where N had 4 Mg at 2.16 to 2.22 Å and 3 Sr at 2.74 Å.", "At a charge of −1 the extra electrons spread widely from each of the search's usual starting structures that settled in PBEsol, whose conduction band lies too low. So four distorted starting structures were relaxed again at a k-point where that band lies 0.12 eV higher. The lowest structure that kept those electrons localised was relaxed in r²SCAN at the usual k-point, and kept them there too.", "With the Fermi level at the valence-band top, the formation energy is 6.29 eV at a charge of −1. By these runs that charge is never stable, and in a larger cell the defect may not keep it.", "N₂ and O₂ are taken as no richer than at 1000 K and 1 bar, and all else is at 0 K. With the Fermi level less than 0.92 eV above the valence-band top its energy is below zero, so it would form until it had pushed the Fermi level back.", "Only the nearest neighbours are listed, so longer bonds may be left out. HSE06 often makes so wide a gap too narrow, by a few tenths of an eV or, in the widest, by over 2 eV, so levels may lie further from one edge or both than is given, and one just inside the true gap may be missed. The edges' error also passes into the formation energies of charged states, and of those with a shallow or localised carrier."]}, "run_times": {"this_property": ["Our DFT code, r²SCAN single point, 4 runs: from 7 s (5 atoms, 196 k-points) to 30 s (60 atoms, 1 k-point, charged cell) on 4 vCPUs (Intel Xeon), summing to 92 s.", "Our DFT code, HSE06 single point with band energies (5 atoms, 196 k-points, bands at 3 k-points): 18 s on 16 vCPUs (AMD EPYC).", "Our DFT code, r²SCAN single point with band energies (5 atoms, 288 k-points, bands at 4 k-points): 7 s on 4 vCPUs (Intel Xeon).", "Our DFT code, r²SCAN DFPT Γ-point phonons, permittivity and Born charges with their ground state (5 atoms, 243 k-points, further k-points of its own for the field's response): 26 s on 4 vCPUs (AMD EPYC).", "pydefect, finite-size charge corrections, 12 runs: 2 to 3 s each on 4 vCPUs (AMD EPYC), summing to 35 s.", "Its runs, timed or not, include those on the perfect crystal, and any on an element, but not those behind its hull of competing phases."]}}